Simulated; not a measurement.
{"formula": "Sc5InGa3", "space_group": "P6_3/mcm", "property": "plasma frequency and Fermi velocity", "method": {"name": "r²SCAN", "program": "The DFT code and BoltzTraP2 26.3.1", "known_error": "In our tests on 28 metals, its plasma frequencies missed the measured ones by 13% in the median and were mostly too high, most of all in the magnets Fe and FeSn, at 1.7 and 2.6 times the measured."}, "notes": ["BoltzTraP2 interpolated the bands from 360 irreducible k-points. The sums over the Fermi surface are at 300 K, without spin–orbit coupling. The plasma frequency is Drude's, unscreened. All electrons are taken to have one mean free path λ, which isn't calculated. Correlations that make electrons heavier are left out.", "These are the figures of the magnetic order that is given, and can change much with that order."], "caution": "The crystal's structure or ground state is in some doubt; see the notes after the results.", "values": {"plasma_frequency_eV": 2.0, "rms_fermi_velocity_1e5_m_per_s": 2.15, "resistivity_times_mean_free_path_1e-16_ohm_m2": 29.7, "lowest_plasma_frequency_eV": 1.77, "highest_plasma_frequency_eV": 2.39, "resistivity_times_mean_free_path_along_best_axis_1e-16_ohm_m2": 20.5, "resistivity_times_mean_free_path_along_worst_axis_1e-16_ohm_m2": 38.3, "spin_polarisation_of_current_percent": 0}, "structure": {"cell": {"a": 8.37, "c": 6.059}, "sites": [["Sc", "4d", "1/3", "2/3", 0], ["Sc", "6g", 0.3015, 0, 0.25], ["In", "2b", 0, 0, 0], ["Ga", "6g", 0.6318, 0, 0.25]], "relaxed_in": "r²SCAN", "starting_structure": "a calculated one from the Alexandria database"}, "ground_state": {"method": "r²SCAN", "program": "dft", "energy_above_hull_meV_per_atom": 74, "magnetic_order": "ferromagnetic", "kind_of_order_is_decided_in_this_method": false}, "notes_on_the_results": {"notes": ["The plasma frequency is 1.77 eV in the ab plane and 2.39 along c, with a root mean square of 2.00.", "The resistivity times λ is 38.3 × 10⁻¹⁶ Ω m² in the ab plane and 20.5 along c, with a harmonic mean of 29.7.", "The mean plasma frequency is 1.42 eV for the majority spin and 1.41 eV for the minority spin, which add in squares. In these sums the two spins have 0.42 and 0.25 states per eV and atom, with root-mean-square velocities of 1.92 and 2.49 × 10⁵ m/s. With one relaxation time, the current's spin polarisation is 0%.", "The remaining notes are on the crystal's structure and ground state.", "The magnetic order is undecided, since the lowest states are too close to rank with confidence. DFT often gives a metal weak moments that the real one lacks, so this one's may not be real."]}, "run_times": {"this_property": ["r²SCAN single point with band energies, 7 runs (18 atoms, 288 k-points, spin-polarised): from 39 s (bands at 60 k-points) to 4.5 min (bands at 320 k-points) on 16 vCPUs, summing to 12 min.", "BoltzTraP2, band interpolation and Boltzmann transport, 4 runs (18 atoms, 20 bands): from 4 s (35 irreducible k-points) to 7 s (360 irreducible k-points) on 4 vCPUs (AMD EPYC), summing to 21 s.", "Together these used 3.1 vCPU-hours."]}}